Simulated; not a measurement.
{"fragment": "MoH2Cp", "formula": "MoC5H7", "abbreviations": {"Cp": "cyclopentadienyl, C5H5"}, "face": "Mo(110)", "about": "Part of a network of reactions for the thermal atomic layer deposition of Mo on itself. The slab was cut from the crystal at rev-vdW-DF2's lattice (a = 3.149 Å), and is 6.7 Å thick, with its lowest 50% of atoms held. In rev-vdW-DF2's tests of this slab with Cl, CO and an adatom, a finer k-mesh than the energies' moved an energy of adsorption by up to 0.03 eV (1.5%), a wider cell (where the site was the same) by 0.02 eV (0.8%), and more held layers by 0.02 eV (0.9%), where the percentages are of those energies' mean size. ", "method": "Plane-wave PAW DFT. rev-vdW-DF2 made the structures and vibrations, from starts that learned potentials proposed, and r²SCAN+rVV10, optB88-vdW and RPBE are single points on those structures. optB88-vdW is close kin to rev-vdW-DF2, so their agreement shows little, and RPBE has no dispersion, so it binds large fragments too weakly. A star marks what is adsorbed. Each fragment is alone in its cell on a clean face, where a film that grows is crowded and rough. Energies are electronic, with no zero-point energy unless they say so. The slab is Mo64, with its lowest 32 atoms held, in a cell of 1.12 nm² by 25 Å, with a dipole correction. Its k-mesh is 2×2 shifted for structures and 3×3 for energies, which are extrapolated from a Gaussian smearing of 0.2 eV. Each energy had a search for lower electronic states. rev-vdW-DF2's also tested for a magnet, and the other methods have spin only where it found one. Free molecules and solids were relaxed in rev-vdW-DF2 too, in cells and meshes of their own, and each method has one cutoff for them and the slab. Atoms count as bonded within 1.22 times the sum of their covalent radii plus 0.1 Å, and hollows of different stacking aren't told apart. Wavenumbers are with the slab held still, so by the reduced mass the stretch of a bond to one of its atoms is too low, by up to about half where that atom is much the lighter.", "search": "The learned potential PET-MAD relaxed 112 starts, which were made by docking it at random sites. It then tried 96 changes to the lowest. Another learned potential relaxed 144 more starts. DFT relaxed 6 of the proposed structures.", "known_errors": ["Against 9 binding energies of H, O and small molecules on Ru, Rh and Ir, derived from measurements, the mean absolute error was 0.33 eV (29% of the mean size) in rev-vdW-DF2, 0.49 (43%) in r²SCAN+rVV10, 0.33 (29%) in optB88-vdW and 0.29 (25%) in RPBE. In rev-vdW-DF2, all of them were too strong. RPBE's error is mostly that of NH₃ and two alkanes, which it binds too weakly or not at all. In rev-vdW-DF2, 7 differences between them of over 0.2 eV (0.61 on average) were 25% off, and 100% had the right sign. So rev-vdW-DF2 missed our pass mark (0.2 eV and 25%, with differences under 50% off and 85% right in sign). Trends between faces are barely tested. No measured case had a halogen, a precursor or a large ligand, or was on Mo or a compound.", "In all 26 whole reactions that were checked against tabulated enthalpies (of metal halides, carbonyls and RuO₄), all four methods put the way from the gaseous precursor to the film too far uphill, by a mean 1.6 to 1.9 eV a molecule (47% to 57% of the mean size). Their spread doesn't show this error, and how it's shared among the steps is unknown.", "A random 75 early fragments were searched again, about three times as hard and from another seed. In rev-vdW-DF2 that found a state over 0.1 eV lower (3% of a mean formation energy) in 6 of them, by at most 0.8 eV. The larger ones among them had had about 50 to 65 starts on PET-MAD, where later ones have 112."], "first_starts_that_became_something_else_on_PET-MAD": {"MoH(Cp)* + H*": 6}, "formation_energy_eV": {"reaction": "Mo(solid) + 5 CH4(g) → MoH2(Cp)* + 6.5 H2(g)", "rev-vdW-DF2": 3.36, "r²SCAN+rVV10": 3.73, "optB88-vdW": 3.35, "RPBE": 4.76, "range": "1.41 eV, 37% of their mean size (0.38 eV without RPBE)", "signs": "agree"}, "in_rev-vdW-DF2": {"bonded": "Mo to 4 Mo; H to 2 Mo (×2)", "bonds_to_the_slab_Å": {"Mo1–Mo(s)": [2.49, 2.6, 2.97, 2.99], "H12–Mo(s)": [1.97, 2.09], "H13–Mo(s)": [1.97, 2.09]}, "own_bonds_Å": {"Mo1–C2": 2.4, "Mo1–C4": 2.34, "C2–C4": 1.43, "Mo1–C6": 2.32, "C4–C6": 1.43, "Mo1–C8": 2.35, "C6–C8": 1.43, "Mo1–C10": 2.4, "C2–C10": 1.43, "C8–C10": 1.42, "Mo1–H12": 1.9, "Mo1–H13": 1.9}, "bader_charge_e": -0.54, "bader_charges_e": {"Mo1": 0.67, "C2": -0.12, "C4": -0.14, "C6": -0.14, "C8": -0.14, "C10": -0.12}, "work_function_eV": {"clean": 4.84, "with_it": 4.32}, "d_band_centre_of_the_bonded_atoms_when_clean_eV": -0.21, "largest_move_of_a_slab_atom_Å": 0.11, "wavenumbers_cm-1": "34 43 61 113 115 167 324 329 332 580 581 635 702 770 785 792 814 817 862 876 989 991 995 996 1041 1043 1104 1194 1205 1241 1341 1346 1407 1408 3129 3135 3143 3148 3156", "poses_and_their_eV_above_it_on_the_structures_mesh": [["Mo to 4 Mo; H to 2 Mo (×2)", 0.0], ["Mo to 4 Mo; H to 2 Mo (×2)", 0.03], ["Mo to 4 Mo; C to 1 Mo (×3); C to 2 Mo; C to 3 Mo; H to 2 Mo (×2)", 0.14], ["Mo to 4 Mo; C to 1 Mo (×2); C to 3 Mo; H to 1 Mo; H to 2 Mo (×2)", 0.34]], "structure_Å": "Mo1 0.00 0.00 2.00; C2 -1.56 -1.07 3.48; H3 -2.53 -1.43 3.15; C4 -1.28 0.25 3.95; H5 -1.99 1.06 4.04; C6 0.11 0.29 4.31; H7 0.63 1.16 4.70; C8 0.67 -0.99 4.03; H9 1.71 -1.27 4.17; C10 -0.36 -1.83 3.52; H11 -0.25 -2.87 3.23; H12 -0.29 1.81 1.51; H13 1.80 0.31 1.51; Mo(s) -0.85 -1.22 0.01; Mo(s) -1.76 1.42 0.07; Mo(s) 1.94 -1.19 0.07; Mo(s) 1.03 1.44 0.10"}, "run_times": ["a search for a fragment's poses with the learned potential PET-MAD (77 atoms): 481 s on 16 vCPUs (AMD EPYC).", "relaxations with a learned potential, and not DFT (77 atoms): 27 s on one shared H100.", "rev-vdW-DF2 relaxation of a slab, 7 runs (64 to 77 atoms): 29 to 417 s each on 16 vCPUs (AMD EPYC).", "rev-vdW-DF2 single point on a slab, with a search for lower electronic states, 3 runs (64 to 77 atoms): 20 to 426 s each on 16 vCPUs (AMD EPYC).", "r²SCAN+rVV10 single point on a slab, with a search for lower electronic states, 2 runs (64 to 77 atoms): 166 to 182 s each on 16 vCPUs (AMD EPYC).", "optB88-vdW single point on a slab, with a search for lower electronic states, 2 runs (64 to 77 atoms): 41 to 82 s each on 16 vCPUs (AMD EPYC).", "RPBE single point on a slab, with a search for lower electronic states, 2 runs (64 to 77 atoms): 45 to 63 s each on 16 vCPUs (AMD EPYC).", "rev-vdW-DF2 force constants of an adsorbate by finite differences in the DFT code, 3 runs (77 atoms): 390 to 658 s each on 16 vCPUs (AMD EPYC)."]}